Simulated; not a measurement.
{"formula": "Al2SbAs", "space_group": "I-42d", "property": "point defect", "of": {"defect": "As vacancy"}, "method": {"name": "r²SCAN+rVV10 supercell at one k-point, searched from several starting structures in PBEsol, corrected for its size, and set against HSE06's band edges", "program": "VASP 6.6.1, with our DFT code for the band edges and the permittivity, and pydefect 0.10.1 for the correction", "known_error": "Seven anion vacancies' levels were 0.6 eV from measured ones on average; formation energies were 0.5 eV off for Schottky and Frenkel pairs, nearly all in halides, and a like calculation of neutral oxygen vacancies was 0.8 eV off."}, "notes": ["Charges from +3 to −3 were calculated, in a supercell of 48 atoms whose images lie 11.1 Å apart. There, at one mean-value k-point, away from Γ, VASP relaxed 18 defect structures with PBEsol, and then, with r²SCAN+rVV10, the best at each charge that the defect held. A relaxation stops, often at its first step in the second functional, once it is predicted to gain under 4 meV more in the first or 8 meV in the second, and that gain is counted. One that runs out of steps may have up to 50 meV left. The size correction (after Kumagai and Oba) uses a static permittivity of 11.0 to 11.1 by axis.", "The remaining notes are on the crystal's structure and ground state.", "The gap in r²SCAN+rVV10 is typically 20 to 30% too narrow, by our tests.", "With spin–orbit coupling a gap in r²SCAN+rVV10 is usually too narrow, so it needn't be nearer the real one than the gap without."], "structure": {"cell": {"a": 5.914, "c": 11.784}, "sites": [["Al", "8d", 0.2763, 0.25, 0.125], ["Sb", "4a", 0, 0, 0], ["As", "4b", 0, 0, 0.5]], "relaxed_in": "r²SCAN+rVV10", "starting_structure": "a calculated one from the Alexandria database"}, "values": {"host_band_gap_eV": 1.83, "stable_charges": [1, 0, -1], "transition_levels": [{"charges": "+1/0", "above_valence_band_eV": 0.74, "below_conduction_band_eV": 1.09}, {"charges": "0/-1", "above_valence_band_eV": 0.78, "below_conduction_band_eV": 1.05}], "formation_energy_with_fermi_level_at_valence_band_top_eV": {"+1": 2.12, "0": 2.86, "-1": 3.64, "-2": 5.64, "-3": 7.71}, "formation_energy_with_fermi_level_in_mid_gap_eV": 2.73, "growth_for_these_energies": {"favours_the_defect": "most", "chemical_potentials_from_elements_at_0_K_eV": {"As": -1.22}, "in_equilibrium_with": ["the phases into which the crystal would decompose, in its place", "elemental Al", "solid AlSb from the Materials Project"]}, "opposite_growth": {"chemical_potentials_from_elements_at_0_K_eV": {"As": -0.74}, "in_equilibrium_with": ["the phases into which the crystal would decompose, in its place", "elemental Sb", "solid AlAs from the Materials Project"], "adds_to_formation_energy_eV": 0.48}, "unpaired_electrons": {"+1": 0, "0": 1, "-1": 0}, "capture_of_a_carrier": {"charge_before": 0, "captures": "electron", "zero_phonon_line_eV": 1.05, "relaxation_energy_eV": 0.27, "mean_phonon_energy_meV": 25, "huang_rhys_factor": 11.1, "classical_barrier_to_nonradiative_capture_eV": 0.55, "emission_peak_if_radiative_eV": 0.78, "emission_width_at_300_K_eV": 0.29}}, "ground_state": {"method": "r²SCAN+rVV10", "program": "our DFT code", "energy_above_hull_meV_per_atom": 18, "magnetic_order": "none"}, "notes_on_the_results": {"notes": ["Aligned by the mean electrostatic potential, HSE06's valence-band top lies 0.22 eV below r²SCAN+rVV10's, and its conduction-band bottom 0.11 eV above r²SCAN+rVV10's, whose gap is 1.50 eV with the supercell's settings. These values leave out spin–orbit coupling, which narrows the ground state's gap by 0.14 eV. Unless it is said below, a deep level stays put while those edges move, so its depth changes by that edge's shift.", "At a charge of +1, its 4 nearest Al (at first 2.47 Å away) move by up to 0.3 Å outwards and 0.4 Å inwards. At a charge of 0, with one unpaired electron, its 4 nearest Al (at first 2.47 Å away) move about 0.3 Å inwards. At a charge of −1, its 4 nearest Al (at first 2.47 Å away) move about 0.3 Å inwards.", "At a charge of −3 it or the atoms near it can rearrange, but the best such structure that was found misses being stable by 0.41 eV where it comes nearest: its 4 nearest Al (at first 2.47 Å away) move about 0.6 Å inwards.", "These energies put the crystal 18 meV per atom above its competing phases of other formulas, which is within the functional's error, so it is taken as level with them, which narrows the chemical potentials' range or fixes them.", "At a charge of 0 the defect can capture an electron from the conduction-band bottom, which frees 1.05 eV. The atoms then move, by 2.9 amu^½ Å in mass-weighted distance, and give 0.27 eV to phonons, so the emission peaks at 0.78 eV. Of that relaxation, 0.04 eV is the correction for the cell's size, mostly for the ions' polarisation beyond it. The motion and its forces are only those within the cell. By the forces that set off that motion, the phonons' mean energy is 25 meV, and so the Huang–Rhys factor is 11. That makes the band 0.19 eV wide at half its height in the cold, and 0.29 eV at 300 K. The two states' parabolas cross 0.55 eV up, which is the classical barrier to capture without light. Any error in HSE06's gap passes into these energies. Stiff modes rule the phonons' mean energy, so the Huang–Rhys factor is a lower bound. In our tests in GaN, this method's emission peaks were 0.15 to 0.9 eV too low.", "The size correction reaches 1.8 eV, so the energy at a charge of −3 is less sure. The charge 0 is stable by only 0.02 eV, which is within this method's error, so it may not be stable at all."]}, "run_times": {"this_property": ["Our DFT code, r²SCAN single point, 2 runs (8 atoms): 6 s (75 k-points) and 6 s (200 k-points) on 4 vCPUs.", "Our DFT code, r²SCAN single point with band energies, 3 runs (8 atoms): from 7 s (75 k-points, bands at 49 k-points) to 8 s (5×5×5 k-mesh, bands at 4 k-points) on 4 vCPUs, summing to 22 s.", "Our DFT code, HSE06 single point with band energies (8 atoms, 75 k-points, bands at 2 k-points): 37 s on 16 vCPUs (AMD EPYC).", "Our DFT code, r²SCAN DFPT Γ-point phonons, permittivity and Born charges with their ground state (8 atoms, 75 k-points, 7×7×7 k-mesh for the density and further k-points of its own for the field's response): 34 s on 16 vCPUs (AMD EPYC).", "pydefect, finite-size charge corrections, 21 runs: 2 to 4 s each on 4 vCPUs, summing to 56 s.", "Its runs, timed or not, include those on the perfect crystal, and any on an element, but not those behind its hull of competing phases."]}}